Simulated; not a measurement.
{"series": "Knocking Ti, kicked with one shared ligand, off bare TiN(100), along the normal, after a modification (N replaced by 2 O)", "what_changes": "the coverage, and with it the site", "about": "These values are gathered from the members' own records, and the series may have further members that aren't given here. A pair of members is compared in the methods that have both. The methods disagree on it if two put it in opposite orders, each by more than any stated margin, and it's otherwise too close to tell if one is within that margin. Signs are counted likewise. A percentage is null where the mean size is within the margin. Agreement between methods doesn't show that they're right.", "quantities": [{"quantity": "the least kick that takes it off, in eV", "methods_and_checks": ["Molecular dynamics in r²SCAN in VASP, on few k-points, with each threshold found to within 3%. Where surfaces are compared, each has one site, chosen for its few bonds to the host, and beside a foreign atom if any is. It needn't be the easiest site. A group's atoms all get the same velocity, and the threshold for a recoil of just one of them could be quite different. A sample was searched again in other functionals. Three thresholds in r²SCAN were checked against electron-beam damage. A threshold's largest part is the energy to free an atom, which was checked by 24 elements' cohesive energies, without zero-point or spin–orbit terms. In r²SCAN those are a mean of 0.36 eV (6%) off, and the differences between elements 0.51 eV (25%), of which 94% have the right sign. The three thresholds meet the marks that were set beforehand, and those differences miss theirs, of 20%. Neither check has a surface of this sort, so it's unchecked."], "members": [{"member": "1 in the cell, or 1.4 per nm²: TiO from atom 52, with 8 bonds to N and Ti", "note": "Its own record lists doubts.", "r²SCAN": 12.1}, {"member": "2 in the cell, or 2.8 per nm²: TiO from atom 48, with 8 bonds to N and Ti", "note": "Ti leaves.", "r²SCAN": 13.7}, {"member": "4 in the cell, or 5.6 per nm²: TiO from atom 53, with 5 bonds to N, O and Ti", "r²SCAN": 13.1}, {"member": "6 in the cell, or 8.4 per nm²: TiO from atom 50, with 4 bonds to O and Ti", "note": "Its own record lists doubts.", "r²SCAN": 13.5}, {"member": "8 in the cell, or 11.2 per nm²: TiO from atom 39, with 6 bonds to O and Ti", "r²SCAN": 10.8}]}, {"quantity": "the frozen removal energy, in eV", "methods_and_checks": ["In VASP, on few k-points. The energy to take the kicked atoms far away with every atom frozen, theirs and the slab's, as single points on the r²SCAN structure. The slab and the free atoms are each neutral, and each the lowest that a few starting spins led to. The other methods start from r²SCAN's electronic states, and only rVV10 has long-range dispersion. Nothing relaxes, so it's more than a desorption energy. It can't be measured."], "members": [{"member": "1 in the cell, or 1.4 per nm²: TiO from atom 52, with 8 bonds to N and Ti", "note": "Its own record lists doubts.", "r²SCAN": 13.16, "r²SCAN+rVV10": 13.58, "PBEsol": 13.86, "RPBE": 11.44}, {"member": "2 in the cell, or 2.8 per nm²: TiO from atom 48, with 8 bonds to N and Ti", "r²SCAN": 13.31, "r²SCAN+rVV10": 13.73, "PBEsol": 14.0, "RPBE": 11.55}, {"member": "4 in the cell, or 5.6 per nm²: TiO from atom 53, with 5 bonds to N, O and Ti", "r²SCAN": 12.8, "r²SCAN+rVV10": 13.12, "PBEsol": 13.03, "RPBE": 10.95}, {"member": "6 in the cell, or 8.4 per nm²: TiO from atom 50, with 4 bonds to O and Ti", "note": "Its own record lists doubts.", "r²SCAN": 13.28, "r²SCAN+rVV10": 13.6, "PBEsol": 13.45, "RPBE": 11.51}, {"member": "8 in the cell, or 11.2 per nm²: TiO from atom 39, with 6 bonds to O and Ti", "r²SCAN": 11.25, "r²SCAN+rVV10": 11.6, "PBEsol": 11.41, "RPBE": 9.4}], "agreement": {"margin": 0.1, "all methods": {"on_each_member's_sign": {"agree": 5, "disagree": 0}, "on_each_pair's_order": {"agree": 8, "disagree": 1, "too_close_to_tell": 1}}, "r²SCAN+rVV10 against r²SCAN": {"on_each_member's_sign": {"agree": 5, "disagree": 0}, "on_each_pair's_order": {"agree": 8, "disagree": 0, "too_close_to_tell": 2}, "mean_difference": 0.366, "mean_absolute_difference_as_percent_of_the_mean_size": 2.9, "mean_absolute_difference_in_changes_between_members_as_percent_of_their_mean_size": 6.5}, "PBEsol against r²SCAN": {"on_each_member's_sign": {"agree": 5, "disagree": 0}, "on_each_pair's_order": {"agree": 8, "disagree": 1, "too_close_to_tell": 1}, "mean_difference": 0.39, "mean_absolute_difference_as_percent_of_the_mean_size": 3.1, "mean_absolute_difference_in_changes_between_members_as_percent_of_their_mean_size": 34.8}, "RPBE against r²SCAN": {"on_each_member's_sign": {"agree": 5, "disagree": 0}, "on_each_pair's_order": {"agree": 8, "disagree": 0, "too_close_to_tell": 2}, "mean_difference": -1.79, "mean_absolute_difference_as_percent_of_the_mean_size": 14.0, "mean_absolute_difference_in_changes_between_members_as_percent_of_their_mean_size": 7.6}}}]}